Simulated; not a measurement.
{"formula": "As2O5", "space_group": "P4_12_12", "property": "relaxed structure and ground state", "method": {"name": "B3LYP", "program": "dft", "in_general": "The crystal is relaxed with density functional theory in a plane-wave PAW code, using B3LYP, a hybrid functional that was fitted to molecules, with a fifth of exact exchange, with spin. DFT starts from a learned potential's guess (PET-MAD or PET-OMat) where that lies near the starting structure, and from the starting structure too where the guess goes far. A few collinear magnetic orders are tried wherever a moment survives, and the relaxation keeps the starting symmetry unless such an order lowers it. All this is at 0 K, for perfectly ordered crystals, without zero-point energy, spin–orbit coupling, a Hubbard U or long-range dispersion forces. Here r²SCAN relaxes each crystal first and searches its magnetic orders. B3LYP then relaxes it again on a coarser k-mesh, and its energy is corrected to the usual mesh by the change that r²SCAN shows between the two. In HSE06, where we tested it, that leaves an error of about 2 meV per atom in an insulator, and up to 20 in a metal. Where both functionals give a crystal no moments and a gap of over 0.15 eV, and r²SCAN shows that the coarser mesh displaces its structure, that is corrected in the same way."}, "values": {"volume_Å3_per_atom": 12.63, "density_g_per_cm3": 4.32, "formation_energy_eV_per_atom": -1.062, "band_gap_eV": 3.57, "least_direct_gap_eV": 3.57, "magnetic_order": "none"}, "structure": {"cell": {"a": 8.691, "c": 4.683}, "sites": [["As", "4a", 0.0973, 0.0973, 0], ["As", "4a", 0.7163, 0.7163, 0], ["O", "4a", 0.4465, 0.4465, 0], ["O", "8b", 0.0267, 0.7564, 0.669], ["O", "8b", 0.1567, 0.2612, 0.7678]], "relaxed_in": "B3LYP", "starting_structure": "a measured one from the Crystallography Open Database", "before_relaxation": {"space_group": "P2_12_12_1", "cell": {"a": 4.626, "b": 8.45, "c": 8.646}, "sites": [["As", "4a", 0.116, 0.0326, 0.2836], ["As", "4a", 0.1216, 0.6525, 0.9015], ["O", "4a", 0.05, 0.0061, 0.4743], ["O", "4a", 0.0951, 0.3166, 0.5403], ["O", "4a", 0.1329, 0.1061, 0.7547], ["O", "4a", 0.1683, 0.5155, 0.3324], ["O", "4a", 0.2112, 0.2257, 0.251]]}}, "measured": ["Measured at an unlisted temperature, in space group P2_12_12_1: a = 4.626 Å, b = 8.450 Å and c = 8.646 Å (Jansen, Angewandte Chemie, 1977; COD 9012846). The relaxed volume is 4.7% larger. The relaxed crystal is more symmetric than the measured one: its cell's shape differs by strains of up to 1.3%, and its atoms are displaced by up to 0.21 Å."], "notes_on_the_results": {"notes": ["Relaxed As₂O₅: space group P4_12_12, 28 atoms in the primitive cell, 12.63 Å³ per atom, 4.32 g/cm³", "The crystal began in space group P2_12_12_1 with 28 atoms in the primitive cell, and ended within 0.03 Å of this higher symmetry.", "Neighbours: As1 has 6 O (2 at 1.80, 2 at 1.85 and 2 at 1.86 Å) [AsO₆ octahedron, angles 83 to 97°]. As2 has 4 O (2 at 1.68 and 2 at 1.71 Å) [AsO₄ tetrahedron, angles 101 to 117°]. O1 has 2 As at 1.80 Å (137° apart). O2 has 2 As at 1.71 and 1.85 Å (124° apart). O3 has 2 As at 1.68 and 1.86 Å (135° apart).", "Formation energy: −1.062 eV per atom, from grey As (space group R-3m) and O₂ molecules.", "Magnetism: no moments.", "r²SCAN had relaxed the crystal to 12.24 Å³ per atom.", "Band gap (B3LYP): 3.57 eV, direct, at Γ. On this structure r²SCAN's gap is 2.13 eV, and direct."]}, "run_times": {"this_calculation": ["r²SCAN single point, 3 runs (28 atoms): from 10 s (108 k-points) to 14 s (45 k-points, spin-polarised) on 16 vCPUs (AMD EPYC), summing to 36 s.", "r²SCAN single point (28 atoms, 16 k-points): 12 s on 4 vCPUs (AMD EPYC).", "r²SCAN relaxation (28 atoms, 45 k-points, 6 steps): 14 s on 16 vCPUs (AMD EPYC).", "B3LYP relaxation (28 atoms, 16 k-points, 8 steps): 4.8 min on 16 vCPUs (Intel Xeon).", "r²SCAN single point with band energies (28 atoms, 24 k-points, bands at 52 k-points): 13 s on 16 vCPUs (AMD EPYC).", "r²SCAN single point with band energies (28 atoms, 24 k-points, bands at 4 k-points): 22 s on 4 vCPUs (AMD EPYC).", "B3LYP single point (28 atoms, 45 k-points): 24 s on 16 vCPUs (AMD EPYC).", "Together these used 1.7 vCPU-hours."]}}